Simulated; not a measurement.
{"formula": "Ca4Zn3", "space_group": "R-3m", "property": "orbital make-up of the electronic states", "method": {"name": "r²SCAN, with Löwdin's projections of the states", "program": "our DFT code", "known_error": "In our tests on 61 crystals, our DFT code and VASP agreed within 0.05 eV on a centre and 1 point on a share nine times in ten, but another choice of orbitals often changes a share by 10 to 60% of itself, and typically moves a centre by 0.1 eV, or by 0.3 for an early metal's d and 0.7 for a metal's p."}, "notes": ["Our DFT code projects the states on free atoms' orbitals, made orthogonal by Löwdin's method, and our own script averages over energy, so counts and shares are approximate.", "A shell's centre is the mean energy of the middle 80% of its filled states, over all its element's atoms, and its marks are the means around their 10% and 90% points. Its count includes its share of the bonds, so a formally empty shell has one too.", "In our tests against measurement (in arXiv:1505.05245 and arXiv:2007.11150), r²SCAN put the d states of Zn and Cd 1.6 to 3.2 eV too high.", "Energies are from the Fermi level, and states are counted down to −17 eV. A shell may have gaps between its marks, so its centre is a mean and needn't be a level. Weight in a distant band can pull a mark far out, and the centre too.", "Densities of states are of both spins, and are converged to about 5%, except beside narrow peaks and in dips. Those at the Fermi level are averaged over about 0.1 eV, so beside a steep edge they take in its tail.", "The empty d shell of Ca is projected on for the shares, and not for the counts.", "The d shell of Ca is wide enough to take in part of the neighbours' states, so its weight at the Fermi level can be too high."], "caution": "Some of these results are doubtful; see the notes after them.", "structure": {"cell": {"a": 5.185, "c": 25.032}, "sites": [["Ca", "6c", 0, 0, 0.1247], ["Ca", "6c", 0, 0, 0.3755], ["Zn", "3a", 0, 0, 0], ["Zn", "6c", 0, 0, 0.2525]], "relaxed_in": "r²SCAN", "starting_structure": "a calculated one from the Alexandria database"}, "values": {"filled_shells": {"Zn 3d": {"electrons_per_atom": 10.0, "centre_eV": -7.19, "lower_mark_eV": -7.3, "upper_mark_eV": -7.0}}, "states_at_the_fermi_level_per_eV_per_atom": 0.52, "mean_states_per_eV_per_atom_in_ranges_from_the_fermi_level": {"−1.5 to 0 eV": 0.61, "−0.3 to 0 eV": 0.64, "0 to 0.3 eV": 0.69, "0 to 1.5 eV": 0.6}, "shares_at_the_fermi_level_percent": {"Ca 3d": 54, "the rest": 46}, "states_at_the_fermi_level_per_eV_per_atom_of_its_element": {"Ca 3d": 0.49, "Zn 3d": 0.004}}, "ground_state": {"method": "r²SCAN", "program": "our DFT code", "energy_above_hull_meV_per_atom": 57, "magnetic_order": "none"}, "notes_on_the_results": {"notes": ["Within 1.5 eV of the Fermi level the density of states, per eV and atom and averaged over about 0.1 eV, is highest (1.12) at −0.45 eV. It stays above half of that from −0.68 to −0.08 eV. Within 1.5 eV of the Fermi level it is lowest (0.33) at the lower end of that range.", "The rest of the states lies in shells that aren't named, such as most elements' outer s, or in no orbital, as between the atoms. At the Fermi level it is so large that the named shells are a poor description. Most metals' empty p shells aren't projected on, so their neighbours' counts and shares take in part of that weight."]}, "run_times": {"this_property": ["Our DFT code, r²SCAN single point with density of states, 2 runs (7 atoms, 8×8×8 k-mesh, 15×15×15 k-mesh for the density of states): 21 to 22 s each on 16 vCPUs (AMD EPYC).", "Of these, the runs added for the analysis of the shells (methods run: r²SCAN) used 5.9 vCPU-minutes.", "Of these, the runs added for the analysis of the Fermi level (methods run: r²SCAN) used 5.6 vCPU-minutes.", "A calculation may also rest on runs that weren't added for it."]}}